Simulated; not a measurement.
{"formula": "Cd2SnGeAs4", "space_group": "I-4", "property": "surface energy and work function", "of": {"face": "(1 0 1)", "terminations": ["half a plane of Cd, with As at 0.56 Å beneath it as cut", "half a plane of Cd, with As at 0.73 Å beneath it as cut"]}, "method": {"name": "r²SCAN+rVV10 on a slab", "program": "dft", "known_error": "In our r²SCAN tests, work functions were 0.2 eV too low on average and up to 0.7 (37 faces of 16 crystals), and five elements' mean surface energies within 21% of measurement; compounds' are untested."}, "notes": ["The surface stress is rough: in our test on one face of a metal, it went from 0.8 to 1.9 N/m with the mesh and the thickness.", "The cut leaves half of one plane on each side, and a face that ends in a whole plane can have very different values.", "The cut breaks 7.6 Cd–As (2.63 to 2.65 Å) and 2.5 Ge–As (2.44 Å) bonds per nm², for the two new faces together.", "The slab's two sides differ, so its energy and stress are their means, and any pair of numbers is in the order of the terminations.", "The slab is bare and stoichiometric. A learned potential (PET-OMat) chose its cut and starting positions, from which r²SCAN+rVV10 relaxed it, with its middle held. A reconstruction may have been missed, and no other thickness was tried.", "The values leave out spin–orbit coupling."], "caution": "Some of these results are doubtful; see the notes after them.", "values": {"mean_surface_energy_J_per_m2": 0.82, "work_function_eV": [4.01, 5.04], "mean_tensile_surface_stress_averaged_over_directions_N_per_m": 0.6, "outer_atoms_move_out_from_slab_middle_A": [{"Cd": -0.86}, {"Cd": -0.83}]}, "structure": {"cell": {"a": 6.034, "c": 11.614}, "sites": [["Cd", "2a", 0, 0, 0], ["Cd", "2c", 0, 0.5, 0.25], ["Sn", "2b", 0, 0, 0.5], ["Ge", "2d", 0, 0.5, 0.75], ["As", "8g", 0.2337, 0.264, 0.6306]], "relaxed_in": "r²SCAN+rVV10", "starting_structure": "a calculated one from the Materials Project", "slab": {"atoms": 48, "thickness_A": 16.1, "surface_cell": {"a": 7.21, "b": 11.17, "gamma": 101.1}}}, "ground_state": {"method": "r²SCAN+rVV10", "program": "dft", "energy_above_hull_meV_per_atom": 3, "magnetic_order": "none"}, "notes_on_the_results": {"notes": ["Relaxing forms new As–As bonds of 2.53 Å.", "It moves As atoms by up to 1.5 Å, so the values are of a face that has rearranged, and may no longer end as it was cut.", "Another cut of this face gives 0.86 J/m², as the mean of its two sides.", "Another cut of this face gives 0.78 J/m², as the mean of its two sides.", "The remaining notes are on the crystal's structure and ground state.", "In r²SCAN+rVV10, a gap as narrow as this crystal's is often half the real one, or less."]}, "run_times": {"this_property": ["The learned potential PET-OMat, first guess at the structure, which DFT may not use (8 atoms): 7 s on 4 vCPUs (AMD EPYC).", "The learned potential PET-OMat, screening and relaxations of candidate slabs, 3 runs (at most 112 atoms): from 49 s (1 face) to 7.2 min (14 faces) on 16 vCPUs (AMD EPYC), summing to 9.0 min.", "r²SCAN+rVV10 relaxation in a fixed cell, 7 runs (cell with vacuum): from 92 s (24 atoms, 25 k-points, 6 steps) to 5.5 min (48 atoms, 25 k-points, 10 steps) on 16 vCPUs (AMD EPYC), summing to 25 min.", "r²SCAN+rVV10 single point, 12 runs: from 29 s (8 atoms, 1,024 k-points) to 4.6 min (48 atoms, 49 k-points, cell with vacuum) on 16 vCPUs (AMD EPYC), summing to 27 min.", "r²SCAN+rVV10 single point with band energies, 5 runs (cell with vacuum): from 77 s (24 atoms, 64 k-points, bands at 20 k-points) to 8.0 min (48 atoms, 49 k-points, bands at 20 k-points) on 16 vCPUs (AMD EPYC), summing to 21 min.", "Together these used 22 vCPU-hours.", "These runs were for 7 cuts of its faces together."]}}